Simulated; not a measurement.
{"material": "amorphous C₅₃H₄₇ at 1.947 g/cm³", "nominal_atomic_percent": {"C": 53.0, "H": 47.0}, "how_its_cells_were_made": "Learned potentials (NEPs) cooled 6 melts of about 149 atoms (starting temperature 4000 K) at 8.8 to 35 K/ps, at the stated density. Of several coolings of each, the amorphous one of lowest energy was annealed by the learned potential PET-MAD. The amorphous ones were 5 from NEP89. VASP, in r²SCAN+rVV10 without spin, then relaxed each glass's atoms at 0 K. Springs hindered gas molecules from forming while it was hot. The density is an input. So fast a quench leaves far more dangling bonds than a real film has, and the composition may really crystallise or unmix.", "remarks": ["Some of these results are doubtful; see the notes after them."], "cell": "Number 4 of 5. One cell's values scatter about the glass's.", "atoms_in_the_cell": {"C": 79, "H": 70}, "structure": {"method": "A learned potential's quench, last relaxed in r²SCAN+rVV10 by our DFT code.", "cubic_cell_side_angstrom": 9.544, "positions_angstrom": {"C": [[6.03, 4.03, 0.07], [4.69, 6.18, 4.37], [1.68, 7.36, 7.35], [5.51, 7.74, 0.27], [0.44, 8.05, 6.74], [2.5, 2.59, 0.16], [8.99, 0.2, 1.75], [3.0, 8.15, 7.31], [2.9, 5.55, 5.98], [9.44, 8.96, 8.97], [5.4, 6.36, 0.57], [3.95, 2.4, 0.0], [1.48, 8.4, 1.39], [1.42, 7.24, 8.79], [7.99, 0.19, 5.64], [7.74, 8.94, 1.98], [8.88, 8.96, 4.82], [0.59, 6.01, 1.34], [4.35, 0.67, 7.67], [0.43, 6.33, 9.37], [4.72, 4.29, 7.1], [2.98, 0.03, 7.77], [0.51, 4.01, 0.18], [8.37, 0.41, 6.94], [5.18, 5.59, 7.63], [5.82, 8.26, 8.62], [0.33, 1.63, 0.02], [1.93, 5.93, 6.92], [5.56, 0.16, 8.46], [0.72, 9.11, 2.19], [2.44, 1.7, 3.62], [2.58, 7.44, 1.7], [4.04, 4.58, 1.48], [6.41, 3.16, 8.44], [1.95, 3.82, 0.41], [5.49, 7.1, 5.36], [5.18, 3.13, 7.62], [2.75, 4.99, 0.79], [2.02, 5.99, 1.71], [4.17, 2.14, 8.0], [9.47, 4.69, 1.44], [0.38, 8.26, 5.28], [6.9, 4.03, 1.35], [5.88, 5.43, 9.03], [7.18, 5.54, 6.21], [3.39, 7.68, 2.94], [4.65, 6.75, 2.93], [0.5, 4.38, 4.42], [0.71, 2.35, 5.87], [8.97, 0.53, 0.26], [1.03, 4.85, 7.39], [7.96, 3.4, 4.51], [1.17, 3.33, 4.87], [1.31, 8.54, 9.46], [6.76, 0.98, 3.65], [8.01, 5.04, 1.48], [6.6, 7.61, 7.51], [7.88, 5.79, 4.88], [3.65, 4.27, 6.14], [2.67, 7.49, 4.32], [3.8, 1.33, 3.11], [6.77, 9.36, 2.78], [9.32, 2.83, 9.48], [2.33, 0.12, 9.16], [1.72, 1.45, 9.49], [0.01, 9.31, 7.51], [6.53, 3.31, 4.17], [4.8, 5.87, 1.69], [0.24, 5.05, 8.65], [4.77, 3.46, 0.73], [2.49, 3.05, 4.3], [1.14, 7.32, 4.43], [3.53, 3.2, 5.33], [6.88, 0.82, 5.07], [3.34, 6.32, 4.93], [7.18, 2.62, 1.83], [8.64, 4.54, 4.62], [6.63, 2.24, 3.16], [6.05, 6.46, 6.67]], "H": [[3.26, 7.51, 0.85], [8.73, 4.93, 8.42], [1.61, 3.93, 7.45], [0.45, 1.41, 5.4], [6.37, 1.52, 5.73], [6.76, 4.54, 6.14], [6.19, 4.44, 2.06], [7.25, 3.57, 7.87], [5.55, 0.58, 9.46], [7.13, 5.93, 4.09], [4.25, 6.12, 7.82], [0.95, 9.2, 3.23], [6.41, 0.58, 7.94], [1.71, 1.76, 2.81], [6.21, 4.25, 3.72], [4.38, 2.23, 2.93], [8.99, 6.8, 9.34], [2.91, 8.42, 4.85], [2.39, 0.6, 7.04], [6.9, 1.87, 1.1], [8.27, 2.93, 9.37], [3.74, 8.69, 2.91], [8.66, 8.91, 3.79], [0.67, 7.24, 3.47], [7.54, 7.27, 7.95], [5.53, 7.36, 2.85], [9.19, 7.3, 6.92], [6.92, 5.73, 8.86], [4.37, 0.77, 3.85], [0.31, 4.68, 6.6], [3.77, 0.76, 2.19], [7.82, 5.85, 0.78], [2.08, 0.94, 4.32], [8.52, 2.5, 4.35], [9.39, 2.68, 6.43], [1.01, 5.05, 3.76], [6.36, 7.53, 4.86], [4.9, 7.98, 5.59], [8.89, 1.11, 2.34], [0.8, 0.51, 7.44], [3.67, 7.62, 7.98], [7.93, 1.22, 7.5], [5.85, 3.1, 4.98], [3.24, 2.44, 7.52], [3.76, 4.19, 2.45], [1.0, 6.37, 4.93], [2.66, 3.8, 3.52], [4.23, 2.38, 5.46], [8.72, 8.17, 9.07], [6.68, 2.16, 8.76], [7.89, 5.52, 2.45], [2.15, 5.61, 2.72], [7.95, 0.78, 9.52], [4.2, 1.47, 0.49], [6.89, 8.4, 6.83], [7.95, 5.48, 6.98], [1.53, 2.15, 6.56], [5.86, 8.8, 2.86], [5.1, 8.44, 1.0], [0.2, 4.08, 2.29], [5.15, 2.86, 1.53], [8.48, 6.69, 4.89], [7.62, 8.03, 1.4], [2.97, 5.58, 9.41], [5.06, 5.17, 4.45], [8.26, 2.55, 1.91], [3.46, 8.14, 6.34], [3.16, 9.48, 0.31], [0.04, 6.74, 1.93], [4.61, 0.61, 6.6]]}}, "density": {"method": "It's an input.", "g_per_cm3": 1.95}, "pressure": {"method": "The static pressure at that density, in r²SCAN+rVV10 by our DFT code.", "known_error": "It was within 1.5 GPa of VASP's in 19 films. It depends on the quench, and isn't a prediction of a deposited film's stress.", "caution": "Some of these results are doubtful; see the notes after them.", "gpa": 13.9, "notes_on_the_results": {"caution": ["At this density the quenched network is strongly compressed, so the values below aren't those of a film that is free of stress."]}}, "thermal_conductivity": {"method": "Calculated by the harmonic theory of Allen and Feldman, in r²SCAN+rVV10 without spin, by our plane-wave PAW DFT code. That relaxed the cell's atoms again at its volume, to 0.003 eV/Å, and found its force constants by perturbation theory, at 500 eV and the k-point (¼, ¼, ¼). They were interpolated to 4×4×4 wavevectors. The long-ranged forces of the Born charges are left out in this cell, where the filled and empty levels at that k-point, which may be a defect's, lie within 0.5 eV, and the levels there are smeared by 0.05 eV. A mode's diffusivity sums its couplings to the others by the heat flux, and we gave that sum's delta function a Gaussian's standard deviation of 2.6 meV, which is four spacings of the lower half of the modes. The modes have Bose–Einstein statistics, and the structure is frozen at every temperature. Anharmonicity, the long free paths of sound waves, any electrons' heat and a film's interfaces are left out.", "known_error": "It failed its check, and can read far too low. For 17 films of silicon nitride, silicon and carbon at room temperature, it gave a median 0.7 of the measured value, and 0.4 to 1.0 for eight in ten. It told them apart no better than one constant does. Hydrogenated silicon came out at a third of the measured value, and a bulk diamond-like carbon at under a tenth. Three carbon films read 0.8 to 1.5 at room temperature, and 0.4 to 0.9 at 100 K.", "cautions": ["Some of these results are doubtful; see the notes after them."], "at_300_k_w_per_m_k": 1.04, "along_x_y_and_z_at_300_k_w_per_m_k": [0.876, 1.25, 0.998], "by_temperature_w_per_m_k": {"100 K": 0.369, "150 K": 0.579, "200 K": 0.76, "250 K": 0.912, "300 K": 1.04, "400 K": 1.24, "500 K": 1.38, "600 K": 1.47}, "notes_on_the_results": {"cautions": ["In this cell, halving or doubling the Gaussian changes the value at 100 K by 11%."]}}, "notes_on_the_results": {"remarks": ["1 of the 6 melts ended with crystallites or stacked layers, and is left out."]}, "run_times": ["r²SCAN+rVV10 relaxation, perturbation theory and Allen–Feldman sums in our DFT code (149 atoms): 1,230 s on 16 vCPUs (AMD EPYC)."]}